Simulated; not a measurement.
{"formula": "K3Bi", "space_group": "P6_3cm", "property": "effective masses", "method": {"name": "r²SCAN+rVV10 without spin–orbit coupling or phonons, as the bare bands' conductivity masses, averaged over each edge's carriers at 300 K", "program": "The DFT code and BoltzTraP2 26.3.1"}, "notes": ["A carrier's mass is the harmonic mean over directions.", "The distance to the next band is the least at one k-point, among the states within 0.1 eV of the edge.", "Spin–orbit coupling splits a degenerate valence top, and can make the holes' density-of-states mass lighter.", "The remaining notes are on the crystal's structure and ground state.", "The ground state's two gaps alone don't show whether spin–orbit coupling has inverted the bands.", "Without spin–orbit coupling, the gap in r²SCAN+rVV10 of a compound of Pb, Bi or Po can be far wider than the real one, as it is in PbTe and Bi₂Te₃.", "With spin–orbit coupling a gap in r²SCAN+rVV10 is usually too narrow, unless the bands are inverted, so it needn't be nearer the real one than the gap without."], "caution": "Some of these results are doubtful; see the notes after them.", "structure": {"cell": {"a": 10.608, "c": 10.839}, "sites": [["K", "2a", 0, 0, 0], ["K", "4b", "1/3", "2/3", 0.0715], ["K", "6c", 0.3076, 0, 0.2129], ["K", "6c", 0.3562, 0, 0.88], ["Bi", "6c", 0.331, 0, 0.5464]], "relaxed_in": "r²SCAN+rVV10", "starting_structure": "a calculated one from the Materials Project"}, "values": {"electron_mass_mₑ": 0.12, "electron_masses_by_direction_mₑ": {"in the ab plane": 0.13, "along c": 0.1}, "electron_density_of_states_mass_mₑ": 0.11, "effective_density_of_conduction_states_at_300_K_per_cm3": 9.2e+17, "conduction_bottom_at": "Γ", "distance_to_the_next_conduction_band_eV": 1.39, "hole_mass_mₑ": 7.1, "hole_masses_by_direction_mₑ": {"in the ab plane": 9.9, "along c": 4.5}, "hole_density_of_states_mass_mₑ": 25, "effective_density_of_valence_states_at_300_K_per_cm3": 3.1e+21, "valence_top_at": "A", "distance_to_the_next_valence_band_eV": 0.0}, "ground_state": {"method": "r²SCAN+rVV10", "program": "dft", "energy_above_hull_meV_per_atom": 0, "magnetic_order": "none"}, "notes_on_the_results": {"notes": ["Spin–orbit coupling, which is left out, takes much of HSE06's gap, so the real masses may be far from these, and even several times lighter.", "Four bands meet at the valence top, to within 5 meV.", "With spin–orbit coupling the valence top is at Γ, so the holes' masses may differ from these.", "With spin–orbit coupling HSE06 leaves little or no gap, so the real crystal may be a semimetal without these band edges."], "on_the_method": {"known_error": "We have no test on bands as narrow as its holes', whose masses depend strongly on the functional, and whose real carriers often hop as small polarons."}}, "run_times": {"this_property": ["r²SCAN+rVV10 single point with band energies, 6 runs (24 atoms, 3×3×3 k-mesh): from 16 s (bands at 12 k-points) to 2.9 min (bands at 320 k-points) on 16 vCPUs (AMD EPYC), summing to 10 min.", "r²SCAN+rVV10 single point with band energies (24 atoms, 3×3×3 k-mesh, bands at 1 k-point): 30 s on 4 vCPUs (AMD EPYC).", "BoltzTraP2, band interpolation and Boltzmann transport (24 atoms, 14 bands, 440 irreducible k-points): 9 s on 4 vCPUs (AMD EPYC).", "Together these used 2.8 vCPU-hours."]}}